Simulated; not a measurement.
{"formula": "CaCrNiP2", "space_group": "I-4m2", "property": "plasma frequency and Fermi velocity", "method": {"name": "r²SCAN", "program": "The DFT code and BoltzTraP2 26.3.1", "known_error": "In our tests on 28 metals, its plasma frequencies missed the measured ones by 13% in the median and were mostly too high, most of all in the magnets Fe and FeSn, at 1.7 and 2.6 times the measured."}, "notes": ["BoltzTraP2 interpolated the bands from 556 irreducible k-points. The sums over the Fermi surface are at 300 K, without spin–orbit coupling. The plasma frequency is Drude's, unscreened. All electrons are taken to have one mean free path λ, which isn't calculated. Correlations that make electrons heavier are left out.", "These are the figures of the magnetic order that is given, and can change much with that order.", "The remaining notes are on the crystal's structure and ground state.", "r²SCAN puts the magnetic metals Cr, Fe and Co too low in energy beside many of their compounds, so one that has been made can seem unstable, most of all where that element is among its competing phases.", "r²SCAN can give a metal moments that are too large, or that the real one lacks, and can choose the wrong order."], "values": {"plasma_frequency_eV": 2.89, "rms_fermi_velocity_1e5_m_per_s": 4.67, "resistivity_times_mean_free_path_1e-16_ohm_m2": 29.5, "lowest_plasma_frequency_eV": 2.79, "highest_plasma_frequency_eV": 3.08, "resistivity_times_mean_free_path_along_best_axis_1e-16_ohm_m2": 25.9, "resistivity_times_mean_free_path_along_worst_axis_1e-16_ohm_m2": 31.7, "spin_polarisation_of_current_percent": 95}, "structure": {"cell": {"a": 3.774, "c": 11.475}, "sites": [["Ca", "2a", 0, 0, 0], ["Cr", "2c", 0, 0.5, 0.25], ["Ni", "2d", 0, 0.5, 0.75], ["P", "4e", 0, 0, 0.3625]], "relaxed_in": "r²SCAN", "starting_structure": "a calculated one from the Alexandria database"}, "ground_state": {"method": "r²SCAN", "program": "dft", "energy_above_hull_meV_per_atom": 34, "magnetic_order": "ferrimagnetic"}, "notes_on_the_results": {"notes": ["The plasma frequency is 2.79 eV in the ab plane and 3.08 along c, with a root mean square of 2.89.", "The resistivity times λ is 31.7 × 10⁻¹⁶ Ω m² in the ab plane and 25.9 along c, with a harmonic mean of 29.5.", "The mean plasma frequency is 2.86 eV for the majority spin and 0.45 eV for the minority spin, which add in squares. In these sums the two spins have 0.20 and 0.04 states per eV and atom, with root-mean-square velocities of 5.07 and 1.75 × 10⁵ m/s. With one relaxation time, the current's spin polarisation is 95%, in favour of the majority spin."]}, "run_times": {"this_property": ["r²SCAN single point with band energies (5 atoms, 1,568 k-points, bands at 89 k-points, spin-polarised): 27 s on 4 vCPUs (AMD EPYC).", "r²SCAN single point with band energies, 4 runs (5 atoms, 1,568 k-points, spin-polarised): from 14 s (bands at 210 k-points) to 22 s (bands at 320 k-points) on 16 vCPUs (AMD EPYC), summing to 75 s.", "BoltzTraP2, band interpolation and Boltzmann transport, 3 runs (5 atoms, 10 bands): from 7 s (89 irreducible k-points) to 11 s (556 irreducible k-points) on 4 vCPUs (AMD EPYC), summing to 26 s.", "Together these used 24 vCPU-minutes."]}}